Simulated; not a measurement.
{"step": "Ir(EtCp)(chd)* → Ir(chd)* + (EtCp)*", "covered_by": "CO*, 14 in the cell, or 7.7 a nm²", "abbreviations": {"EtCp": "ethylcyclopentadienyl, C7H9", "chd": "1,3-cyclohexadiene, C6H8"}, "face": "Ir(211)", "about": "Part of a network of reactions for the thermal atomic layer deposition of Ir on itself. The slab was cut from the crystal at rev-vdW-DF2's lattice (a = 3.859 Å), and is 8.5 Å thick, with its lowest 50% of atoms held. It has (111) terraces three atoms wide, between (100) steps. In rev-vdW-DF2's tests of this slab with Cl, CO and an adatom, a finer k-mesh than the energies' moved an energy of adsorption by up to 0.008 eV (0.4%), a wider cell (where the site was the same) by 0.009 eV (0.5%), and more held layers by 0.02 eV (1.2%), where the percentages are of those energies' mean size.", "method": "Plane-wave PAW DFT in our DFT code. rev-vdW-DF2 made the structures and vibrations, from starts that learned potentials proposed, and r²SCAN+rVV10, optB88-vdW and RPBE are single points on those structures. optB88-vdW is close kin to rev-vdW-DF2, so their agreement shows little. RPBE has no dispersion, so it binds large fragments too weakly, to the slab and to each other. A star marks what is adsorbed. Energies are electronic, with no zero-point energy unless they say so. PET-MAD ran with D3 dispersion. The slab is Ir120, with its lowest 60 atoms held, in a cell of 1.82 nm² by 27.5 Å, with a dipole correction. Its k-mesh is 2×2 shifted for structures and 2×2 shifted for energies, which are extrapolated from a Gaussian smearing of 0.2 eV. Each energy had a search for lower electronic states. rev-vdW-DF2's also tested for a magnet, and the other methods have spin only where it found one. In a bond or a structure the slab's atoms are marked (s) and the layer's (l), and z is from the slab's highest atom under the layer alone. Atoms count as bonded within 1.22 times the sum of their covalent radii plus 0.1 Å, and hollows of different stacking aren't told apart. Wavenumbers are with the slab held still, so by the reduced mass the stretch of a bond to one of its atoms is too low, by up to about half where that atom is much the lighter. The layer is held still too, so the stretch of a heavy atom's bond to one of its light atoms can be several times too low. The layer's copies are spectators, and whatever the equation names is added to them. Every structure has that same count, which stay whole on the slab but are arranged anew, and its energy is taken against the layer alone, as its own search arranged it, which needn't be the lowest way. What is added can squeeze the spectators into the rest of a small cell, which can cost more than on a wide face at this coverage. Only a metal atom that is added, bare or in a complex, may bond to spectators, and not if one of its ligands is their like. Any other bond to one counts as another species, and so as another step. Whether such a layer would form, or last at a process's temperature, isn't tested here. Each reactant and product is at its lowest found, in a cell of its own with the whole layer. But Ir(EtCp)(chd)* was sought by landing the free molecule, so a lower form may lie behind a barrier. A path may pass through such a form, and the values still count from the given one.", "the_layer_alone_in_rev-vdW-DF2": {"copies_by_their_bonds": {"C to 1 Ir": 14}}, "search": "The learned potential PET-MAD began 32 scans, tried tops in 64 further arrangements of the spectators, and refined the lowest. Another search began from a low pose of Ir(EtCp)(chd)* that DFT had relaxed. DFT tried only the lowest few paths, and a lower one may exist. Moves between sites, of the spectators too, are taken to be faster than the step.", "known_errors": ["Against 15 barriers of small molecules on Ru, Rh, Ir and NiAl, derived from measurements (three are those of functionals that match molecular beams, one of them RPBE), the mean absolute error was 0.41 eV (46% of the mean size) in rev-vdW-DF2, 0.50 (55%) in r²SCAN+rVV10, 0.35 (39%) in optB88-vdW and 0.16 (18%) in RPBE. On average rev-vdW-DF2 put the 7 from the gas 0.56 eV (77%) too low, the 5 splittings on the surface 0.29 eV (31%) too low and the 3 recombinations 0.28 eV (22%) too high. In rev-vdW-DF2, 29 differences between them of over 0.2 eV (0.87 on average) were 58% off, and 86% had the right sign. So rev-vdW-DF2 missed our pass mark (0.2 eV and 25%, with differences under 50% off and 85% right in sign). RPBE met it. Trends between faces are barely tested. No measured case had a halogen, a precursor or a large ligand, or was on Mo or a silicide.", "In all 26 whole reactions that were checked against tabulated enthalpies (of metal halides, carbonyls and RuO₄), all four methods put the way from the gaseous precursor to the film too far uphill, by a mean 1.6 to 1.9 eV a molecule (47% to 57% of the mean size). Their spread doesn't show this error, and how it's shared among the steps is unknown.", "That check is of clean faces. Among spectators only two values were checked, water's binding among O on Ru and CO's barrier to burning among O on Rh (with 0.44 of a layer, against the measured 0.5), and the mean absolute error was 0.18 eV (20% of the mean size) in rev-vdW-DF2, 0.33 (37%) in r²SCAN+rVV10, 0.18 (21%) in optB88-vdW and 0.27 (30%) in RPBE. These are too few for a pass.", "A lower arrangement may exist. A fragment that is no step's reactant has seldom had such a start.", "Of 161 random states and tops on covered faces, a search twice as long from another seed found one lower by over 0.1 eV for 29 (18%), by 1.12 eV at most, and only a higher one for 25. It found one for 1 of the 2 that had none.", "In 14 random cases with no spin in the narrower cells, VASP's r²SCAN+rVV10 gave the saddles' heights over their two ends within 0.008 eV of this program's on average (1.0% of their mean size), and 0.04 eV at worst."], "outcome": "The top is a saddle that was converged on DFT's forces, with a negative curvature along its mode. DFT relaxations from its two sides gave the structures before and after it. Those could stop at 0.05 eV/Å, so either may be a shelf and no true minimum.", "top_above_the_reactants_eV": {"covered": {"rev-vdW-DF2": 0.31, "r²SCAN+rVV10": 0.31, "optB88-vdW": 0.33, "RPBE": 0.29, "range": "0.04 eV, 13% of their mean size (0.02 eV without RPBE)"}, "clean": {"rev-vdW-DF2": 0.11, "r²SCAN+rVV10": 0.11, "optB88-vdW": 0.11, "RPBE": 0.08}}, "top_above_the_free_molecule_eV": {"covered": {"rev-vdW-DF2": -2.17, "r²SCAN+rVV10": -2.94, "optB88-vdW": -2.09, "RPBE": 2.95, "range": "5.89 eV, 232% of their mean size (0.85 eV without RPBE)", "signs": "differ, but only by RPBE's"}, "clean": {"rev-vdW-DF2": -4.86, "r²SCAN+rVV10": -5.58, "optB88-vdW": -4.73, "RPBE": -1.83}}, "rise_of_the_top_from_the_clean_face_eV": {"rev-vdW-DF2": 2.69, "r²SCAN+rVV10": 2.63, "optB88-vdW": 2.64, "RPBE": 4.77, "range": "2.14 eV, 67% of their mean size (0.06 eV without RPBE)", "signs": "agree"}, "entrance": "PET-MAD pressed the molecule through the layer onto the slab and lifted it off in several ways, and DFT relaxed only the highest point of the lowest one or two, with the height of its centre held and springs that keep its bonds from stretching far, which can raise it. A point whose layer then moved by over 0.8 Å is passed over, so the easiest way in may be lower. It lay 2.1 Å from the slab, and at 0.08 eV against the free molecule in rev-vdW-DF2. So no clear barrier over the gas was seen, but the potential may hide one further in. In rev-vdW-DF2 it takes 0.7 eV/Å to hold it there, so it's on a steep slope, and the top lies elsewhere. The layer moved by up to 0.5 Å in that relaxation, so a point further in may lie higher.", "rates": {"about": "By transition-state theory, at kT/h over the highest in free energy of the top and the two sides, with no tunnelling, diffusion or count of equivalent paths. Where two fragments meet, a constant is per site, and is to be multiplied by both coverages. The adsorbate's atoms vibrate harmonically on a rigid slab, with imaginary modes and those under 50 cm⁻¹ raised to that, which understates the entropy of what is loosely bound. They leave out the layer's own vibrations and the entropy of its arrangements. The products apart have no energy here, so no rise to them is counted.", "°C": [200, 300, 400], "forward": {"rev-vdW-DF2_zero_point_change_to_the_top_eV": -0.04, "rev-vdW-DF2_prefactor_over_the_top_at_300_°C_per_s": "7.2e+12", "log10_rate_constant_per_s": {"rev-vdW-DF2": [9.9, 10.4, 10.8], "r²SCAN+rVV10": [9.9, 10.5, 10.9], "optB88-vdW": [9.7, 10.3, 10.7], "RPBE": [10.1, 10.7, 11.0], "range": [0.4, 0.4, 0.3], "range_without_RPBE": [0.2, 0.2, 0.2]}}, "from_the_gas": {"about": "Of an ideal gas that is trapped at every collision, and then either leaves or takes this step, on 15 sites a nm². It assumes a free way to where the path begins, which may be a ready hole in the layer, so the real chance may be orders of magnitude lower.", "collisions_per_site_and_s_at_10_Pa": [4200.0, 3800.0, 3500.0], "log10_chance_per_collision_if_the_way_in_is_free": {"rev-vdW-DF2": [0.0, 0.0, 0.0], "r²SCAN+rVV10": [0.0, 0.0, 0.0], "optB88-vdW": [0.0, 0.0, 0.0], "RPBE": [-39.4, -33.8, -29.8], "range": [39.4, 33.8, 29.8], "range_without_RPBE": [0.0, 0.0, 0.0]}}}, "in_rev-vdW-DF2": {"apart": {"Ir(EtCp)(chd)*": "Ir to 5 Ir; C to 1 Ir (×5)"}, "along_the_path": {"before": {"eV_against_the_top_on_the_structures_mesh": -0.31, "parting_Ir1–C12_Å": 2.2, "bonded": "Ir to 5 Ir; C to 1 Ir (×5)"}, "top": {"eV_against_the_top_on_the_structures_mesh": 0.0, "parting_Ir1–C12_Å": 2.51, "bonded": "Ir to 5 Ir; C to 1 Ir (×5)"}, "after": {"eV_against_the_top_on_the_structures_mesh": -0.21, "parting_Ir1–C12_Å": 2.87, "bonded": "Ir to 5 Ir; C to 1 Ir (×5)"}}, "at_the_top": {"bonds_to_the_slab_Å": {"Ir1–Ir(s)": [2.65, 2.66, 2.68, 2.71, 2.73], "C9–Ir(s)": [2.4], "C10–Ir(s)": [2.17], "C14–Ir(s)": [2.11], "C16–Ir(s)": [2.23], "C30–Ir(s)": [2.15]}, "own_bonds_Å": {"C2–C6": 1.54, "C6–C9": 1.5, "C9–C10": 1.43, "C10–C12": 1.49, "C12–C14": 1.5, "C9–C16": 1.46, "C14–C16": 1.52, "Ir1–C18": 2.38, "Ir1–C20": 2.17, "C18–C20": 1.42, "Ir1–C22": 2.22, "C20–C22": 1.43, "C22–C24": 1.5, "C24–C27": 1.51, "C18–C30": 1.47, "C27–C30": 1.52}, "bader_charge_e": 0.24, "bader_charges_e": {"Ir1": 0.21, "C2": 0.03, "C6": 0.07, "C9": -0.05, "C10": -0.09, "C12": -0.15, "C14": -0.09, "C16": -0.1, "C18": -0.06, "C20": -0.1, "C22": -0.09, "C24": 0.04, "C27": 0.05, "C30": -0.08}, "work_function_eV": {"the_layer_alone": 6.36, "with_it": 5.32}, "wavenumbers_cm-1": "203i 69 91 98 118 128 131 142 166 180 192 199 205 234 248 273 283 338 361 420 430 444 514 529 543 567 586 622 702 717 785 806 831 832 837 852 880 886 896 916 926 944 953 965 974 978 986 1008 1010 1026 1044 1085 1108 1124 1137 1151 1191 1197 1204 1238 1254 1258 1286 1311 1332 1333 1354 1368 1384 1393 1413 1429 1432 1436 1445 1453 2505 2892 2944 2957 2993 3005 3007 3023 3029 3040 3046 3068 3075 3076 3080 3151 3158", "to_the_nearest_spectators_Å": ["H11–C(l) 2.21", "H31–C(l) 2.30", "H23–O(l) 2.33"], "structure_Å": "Ir1 0.00 0.00 0.80; C2 4.79 -1.02 4.62; H3 5.52 -1.00 5.44; H4 4.13 -1.88 4.78; H5 4.19 -0.10 4.67; C6 5.54 -1.13 3.27; H7 6.18 -2.01 3.28; H8 6.18 -0.25 3.13; C9 4.52 -1.23 2.18; C10 3.64 -0.15 1.85; H11 3.70 0.79 2.39; C12 2.29 -0.70 1.53; H13 1.67 -0.51 2.40; C14 2.53 -2.15 1.25; H15 1.71 -2.82 1.54; C16 3.93 -2.49 1.75; H17 4.05 -3.35 2.43; C18 -1.17 1.36 2.35; H19 -0.87 2.41 2.32; C20 -0.24 0.44 2.90; H21 0.66 0.80 3.39; C22 -0.57 -0.94 2.73; H23 0.17 -1.68 3.06; C24 -2.00 -1.39 2.78; H25 -2.14 -2.14 3.58; H26 -2.25 -2.01 1.86; C27 -3.00 -0.25 2.90; H28 -4.00 -0.58 2.60; H29 -3.07 0.03 3.97; C30 -2.57 1.00 2.15; H31 -3.25 1.82 2.36; Ir(s) -0.20 1.42 -1.51; Ir(s) 0.36 -1.27 -1.51; Ir(s) 2.22 0.48 -0.71; Ir(s) -2.38 0.94 0.01; Ir(s) -1.83 -1.69 -0.11; Ir(s) 4.71 -0.30 -0.04; Ir(s) 2.80 -2.16 -0.84; Ir(s) 5.18 -3.00 -0.02; C(l) 4.88 2.53 1.71; C(l) -2.61 3.94 1.77; O(l) -0.40 -3.93 2.83"}}, "notes": ["In RPBE the reactant lies above the free molecule at this structure, so barriers and rates from that state mean little there."], "doubts": ["Some of these results are doubtful; see the notes after them."], "notes_on_the_results": {"doubts": ["Ir(EtCp)(chd)* has a ring that lies on the surface, and holds its Ir by only one carbon, so it's well on the way to splitting.", "Ir(EtCp)(chd)* on the clean face has a ring that lies on the slab, and holds its Ir by only one carbon, so it's well on the way to splitting."]}, "run_times": ["a search for a fragment's layers with the learned potential PET-MAD (196 atoms): 5,091 s on 16 vCPUs (AMD EPYC).", "anneals by molecular dynamics, and relaxations with a learned potential, and not DFT (148 atoms): 40 s on one shared H100.", "relaxations with a learned potential, and not DFT (148 atoms): 1 s on one shared H100.", "rev-vdW-DF2 relaxation of a slab in our DFT code, 4 runs (148 atoms): 504 to 1,521 s each on 16 vCPUs (AMD EPYC, Intel Xeon).", "rev-vdW-DF2 single point on a slab in our DFT code, with a search for lower electronic states, 4 runs (148 to 179 atoms): 121 to 638 s each on 16 vCPUs (AMD EPYC).", "a search for a fragment's poses with the learned potential PET-MAD (151 atoms): 2,101 s on 16 vCPUs (AMD EPYC).", "a search for a step's saddles with the learned potential PET-MAD, 3 runs (151 to 179 atoms): 1,944 to 4,733 s each on 16 vCPUs (AMD EPYC, Intel Xeon).", "a search for a fragment's poses among spectators with the learned potential PET-MAD (179 atoms): 3,012 s on 16 vCPUs (Intel Xeon).", "rev-vdW-DF2 search for a saddle and its ends in our DFT code, with the learned potential PET-MAD choosing the steps, 3 runs (179 atoms): 1,330 to 13,018 s each on 16 vCPUs (AMD EPYC, Intel Xeon).", "r²SCAN+rVV10 single point on a slab in our DFT code, with a search for lower electronic states, 2 runs (148 to 179 atoms): 356 to 468 s each on 16 vCPUs (AMD EPYC, Intel Xeon).", "optB88-vdW single point on a slab in our DFT code, with a search for lower electronic states, 2 runs (148 to 179 atoms): 105 to 108 s each on 16 vCPUs (AMD EPYC).", "RPBE single point on a slab in our DFT code, with a search for lower electronic states, 2 runs (148 to 179 atoms): 102 to 143 s each on 16 vCPUs (AMD EPYC, Intel Xeon).", "rev-vdW-DF2 relaxation of a held top in our DFT code, with the learned potential PET-MAD choosing the steps, 2 runs (179 atoms): 503 to 2,091 s each on 16 vCPUs (Intel Xeon).", "rev-vdW-DF2 force constants of an adsorbate by finite differences in our DFT code, 6 runs (179 atoms): 1,401 to 2,228 s each on 16 vCPUs (AMD EPYC)."]}